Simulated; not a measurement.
{"formula": "Ba2NiRh2", "space_group": "Immm", "property": "plasma frequency and Fermi velocity", "method": {"name": "r²SCAN", "program": "The DFT code and BoltzTraP2 26.3.1", "known_error": "In our tests on 28 metals, its plasma frequencies missed the measured ones by 13% in the median and were mostly too high, most of all in the magnets Fe and FeSn, at 1.7 and 2.6 times the measured."}, "notes": ["BoltzTraP2 interpolated the bands from 238 irreducible k-points. The sums over the Fermi surface are at 300 K, without spin–orbit coupling. The plasma frequency is Drude's, unscreened. All electrons are taken to have one mean free path λ, which isn't calculated. Correlations that make electrons heavier are left out.", "These are the figures of the magnetic order that is given, and can change much with that order."], "caution": "The crystal's structure or ground state is in some doubt; see the notes after the results.", "values": {"plasma_frequency_eV": 3.48, "rms_fermi_velocity_1e5_m_per_s": 4.41, "resistivity_times_mean_free_path_1e-16_ohm_m2": 19.5, "lowest_plasma_frequency_eV": 1.38, "highest_plasma_frequency_eV": 4.96, "resistivity_times_mean_free_path_along_best_axis_1e-16_ohm_m2": 10.3, "resistivity_times_mean_free_path_along_worst_axis_1e-16_ohm_m2": 96.4}, "structure": {"cell": {"a": 4.432, "b": 5.263, "c": 10.057}, "sites": [["Ba", "4i", 0, 0, 0.3094], ["Ni", "2b", 0, 0.5, 0.5], ["Rh", "4g", 0, 0.2467, 0]], "relaxed_in": "r²SCAN", "starting_structure": "a calculated one from the Alexandria database"}, "ground_state": {"method": "r²SCAN", "program": "dft", "energy_above_hull_meV_per_atom": 76, "magnetic_order": "antiferromagnetic"}, "notes_on_the_results": {"notes": ["The plasma frequency is 4.96 eV along b, 3.14 along a and 1.38 along c, with a root mean square of 3.48. On their own k-mesh, these sums have 0.56 states per eV and atom at the Fermi level.", "The resistivity times λ is 10.3 × 10⁻¹⁶ Ω m² along b, 21.5 along a and 96.4 along c, with a harmonic mean of 19.5.", "The remaining notes are on the crystal's structure and ground state.", "DFT often gives a metal weak moments that the real one lacks, so this one's may not be real.", "The ground state leaves out spin–orbit coupling, which is strong on Rh, and can change or remove the moments, and with them the order and any gap."]}, "run_times": {"this_property": ["r²SCAN single point with band energies, 3 runs (10 atoms, 400 k-points, spin-polarised): from 28 s (bands at 112 k-points) to 56 s (bands at 320 k-points) on 16 vCPUs (AMD EPYC), summing to 1.9 min.", "BoltzTraP2, band interpolation and Boltzmann transport, 2 runs (10 atoms): 7 s (20 bands, 112 irreducible k-points) and 8 s (22 bands, 238 irreducible k-points) on 4 vCPUs (AMD EPYC).", "Together these used 32 vCPU-minutes."]}}